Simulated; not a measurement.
{"formula": "BaF2", "space_group": "Fm-3m", "property": "lattice thermal conductivity", "of": {"temperature_K": 300}, "method": {"name": "the phonons' Boltzmann equation with three-phonon, four-phonon and isotope scattering, and wave-like tunnelling between branches, on forces from r²SCAN", "program": "The DFT code, phono3py 4.13 and FourPhonon 1.3, with our own scripts for the force constants", "known_error": "In our test of r²SCAN near 300 K on 44 crystals that are bonded in three dimensions, it lay typically 13% above single crystals' measured values and 50% above polycrystals', and one in ten was off by a factor of 2."}, "notes": ["The conductivity is a mean over directions, for the perfect lattice as it is at 0 K, whether or not that survives to this temperature.", "The force constants were fitted to the forces in 70 randomly displaced supercells, with Born charges found by perturbation theory with r²SCAN.", "The strongest bonds set the cubic forces' share, which says little of a loosely held atom.", "The carriers' medians are weighted by the heat that each mode carries, and that of the free path needn't be the product of the other two. These medians follow whichever modes still carry the heat, so more scattering can raise them.", "Branches are counted from the lowest at each wavevector.", "The phonons' mesh has 4,913 wavevectors, and a listed mode's share of the heat is that of all its equivalent wavevectors together. The modes nearest Γ also stand for the longer waves that the mesh misses, so their shares, and those of the lowest frequencies, depend on the mesh.", "Tunnelling between branches is in the conductivity, and is left out of the shares of the heat and of the medians.", "The grains' walls are taken to scatter every phonon.", "Wavevectors q are in the reciprocal axes of the conventional cell.", "The remaining notes are on the crystal's structure and ground state.", "The gap of a halide in r²SCAN is typically 25 to 35% too narrow, by our tests."], "values": {"conductivity_W_per_m_K": 8.0, "isotopically_pure_conductivity_W_per_m_K": 8.0, "conductivity_in_100_nm_grains_W_per_m_K": 4.7, "frequency_below_which_heat_is_carried_in_100_nm_grains_cm-1": {"50%": 71, "90%": 189}, "percent_of_heat_by_the_lowest_three_branches_in_100_nm_grains": 85, "lattice_thermal_diffusivity_mm2_per_s": 4.1, "isochoric_heat_capacity_MJ_per_m3_K": 1.95, "heat_carriers": {"median_free_path_nm": 50, "median_speed_km_per_s": 2.3, "median_lifetime_ps": 17, "percent_of_heat_capacity_that_carries_half_the_heat": 1.2}, "frequency_below_which_heat_is_carried_cm-1": {"50%": 48, "90%": 131}, "percent_of_heat_by_frequency_cm-1": {"0 to 20": 11, "20 to 40": 31, "40 to 60": 17, "60 to 80": 17, "80 to 100": 10, "100 to 120": 4, "120 to 140": 2, "140 to 160": 0, "160 to 180": 1, "180 to 200": 3, "over 200": 4}, "percent_of_heat_by_branch": {"1": 29, "2": 30, "3": 32, "4": 2, "5": 2, "6": 3, "7 to 9": 2}, "modes_that_carry_the_most_heat": [{"branch": 3, "at": "q = (2/17, 0, 0)", "equivalent_wavevectors": 6, "frequency_cm-1": 28, "speed_km_per_s": 4.3, "lifetime_ps": 180, "percent_of_heat": 6.0}, {"branch": 3, "at": "q = (1/17, 1/17, 1/17)", "equivalent_wavevectors": 8, "frequency_cm-1": 24, "speed_km_per_s": 4.4, "lifetime_ps": 110, "percent_of_heat": 5.4}, {"branch": 1, "at": "q = (1/17, 1/17, 1/17)", "equivalent_wavevectors": 8, "frequency_cm-1": 12, "speed_km_per_s": 2.2, "lifetime_ps": 320, "percent_of_heat": 4.1}, {"branch": 2, "at": "q = (1/17, 1/17, 1/17)", "equivalent_wavevectors": 8, "frequency_cm-1": 12, "speed_km_per_s": 2.2, "lifetime_ps": 320, "percent_of_heat": 4.1}, {"branch": 3, "at": "q = (3/17, 1/17, 1/17)", "equivalent_wavevectors": 24, "frequency_cm-1": 45, "speed_km_per_s": 4.2, "lifetime_ps": 32, "percent_of_heat": 3.2}, {"branch": 1, "at": "q = (2/17, 2/17, 0)", "equivalent_wavevectors": 12, "frequency_cm-1": 20, "speed_km_per_s": 2.2, "lifetime_ps": 200, "percent_of_heat": 2.8}, {"branch": 3, "at": "q = (2/17, 2/17, 0)", "equivalent_wavevectors": 12, "frequency_cm-1": 39, "speed_km_per_s": 4.2, "lifetime_ps": 41, "percent_of_heat": 2.2}, {"branch": 1, "at": "q = (3/17, 3/17, 1/17)", "equivalent_wavevectors": 24, "frequency_cm-1": 30, "speed_km_per_s": 2.0, "lifetime_ps": 86, "percent_of_heat": 1.8}], "heat_capacity_weighted_anharmonic_linewidth_percent_of_frequency": 2.6, "cubic_forces_at_classical_thermal_displacements_percent_of_harmonic": 23, "four_phonon_percent_of_heat_carrying_phonons_scattering": 9, "tunnelling_percent_of_conductivity": 1}, "measured": ["The measured thermal conductivity of the lattice is 6.8 W/(m K), at 300 K, on a crystal (quoted by Karimov et al., 2019).", "Defects scatter too, so a real sample's value tends to lie below a perfect crystal's.", "Measured: thermal conductivity 0.109 W/(cm K) (single crystal, 305 K).", "Measured: thermal conductivity 12 W/(m K).", "Measured: thermal conductivity 11.7 W/(m K) (cubic, 286 K)."], "structure": {"cell": {"a": 6.194}, "sites": [["Ba", "4a", 0, 0, 0], ["F", "8c", 0.25, 0.25, 0.25]], "relaxed_in": "r²SCAN", "starting_structure": "a measured one from the Crystallography Open Database"}, "ground_state": {"method": "r²SCAN", "program": "dft", "energy_above_hull_meV_per_atom": 0, "magnetic_order": "none"}, "notes_on_the_results": {"notes": ["The conductivity would be 11% higher without four-phonon scattering, and 2% lower in the relaxation-time approximation.", "Our own correction for the longest sound waves, which phono3py's mesh samples poorly, gives 11% of the conductivity.", "By the fitted force constants, the lowest optical mode at Γ is 185 cm⁻¹, with 78% of its kinetic energy on F and 22% on Ba; and the lowest mode of the waves that double the cell, at L, is 66 cm⁻¹, moving the atoms mostly across the wavevector, with 89% of its kinetic energy on Ba and 11% on F.", "A separate calculation of its harmonic spectrum, by frozen waves, found no imaginary mode at its own wavevectors."]}, "run_times": {"this_property": ["Drawing of randomly displaced supercells: 1 s on 4 vCPUs (AMD EPYC).", "r²SCAN single point, 74 runs: from 6 s (18 atoms, 2×2×2 k-mesh) to 20 s (30 atoms, 12 k-points) on 4 vCPUs (AMD EPYC), summing to 13 min.", "r²SCAN DFPT permittivity and Born charges with their ground state (3 atoms, 6×6×6 k-mesh, further k-points of its own for the field's response): 5 s on 4 vCPUs (AMD EPYC).", "phono3py and FourPhonon, phonon Boltzmann transport with three-phonon scattering and randomly sampled four-phonon processes, after a fit of force constants to given forces (3 atoms, 4,913 three-phonon q-points): 80 s on 16 vCPUs (AMD EPYC).", "Together these used 74 vCPU-minutes."]}}